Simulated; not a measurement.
{"formula": "C5H4O3N2", "space_group": "Cmc2_1", "property": "electric field gradients and quadrupole couplings", "method": {"name": "r²SCAN+rVV10", "program": "dft", "known_error": "In our tests on 74 crystals, 83 quadrupole couplings of various elements lay typically 10% from the measured ones, and within 25% four times in five, though small ones can be far off."}, "notes": ["The gradients are for atoms at rest. Vzz is the tensor's principal value of largest size. A coupling is the size of eQVzz/h, for the isotope's tabulated quadrupole moment Q (Stone, IAEA, INDC(NDS)-0833, 2021). A site's number counts its element's sites in the structure's order.", "Our tests had no ²H, and no ¹⁴N in a molecule. Where water or a CH₃, NH₃ or NH₄ group turns, a measured coupling is an average, and can be far smaller.", "The remaining notes are on the crystal's structure and ground state.", "In a crystal of molecules, the gap in r²SCAN+rVV10 was typically 35 to 45% narrower than by G₀W₀ in our tests."], "caution": "Some of these results are doubtful; see the notes after them.", "structure": {"cell": {"a": 5.944, "b": 6.685, "c": 12.71}, "sites": [["C", "4a", 0, 0.0682, 0], ["C", "4a", 0, 0.1122, 0.1864], ["C", "4a", 0, 0.3178, 0.1784], ["C", "4a", 0, 0.4073, 0.0742], ["C", "4a", 0, 0.432, 0.2747], ["H", "4a", 0, 0.039, 0.2627], ["H", "4a", 0, 0.1607, 0.6086], ["H", "4a", 0, 0.3248, 0.9156], ["H", "4a", 0, 0.3413, 0.3472], ["O", "4a", 0, 0.0408, 0.4234], ["O", "4a", 0, 0.3837, 0.7804], ["O", "4a", 0, 0.4127, 0.5537], ["N", "4a", 0, 0.0069, 0.6022], ["N", "4a", 0, 0.2718, 0.9924]], "relaxed_in": "r²SCAN+rVV10", "starting_structure": "a measured one from the Crystallography Open Database"}, "values": {"sites": {"C1": {"Vzz_1e21_V_per_m2": 2.38, "asymmetry": 0.78}, "C2": {"Vzz_1e21_V_per_m2": 4.62, "asymmetry": 0.81}, "C3": {"Vzz_1e21_V_per_m2": -0.65, "asymmetry": 0.78}, "C4": {"Vzz_1e21_V_per_m2": 3.26, "asymmetry": 0.73}, "C5": {"Vzz_1e21_V_per_m2": 5.1, "asymmetry": 0.36}, "H1": {"Vzz_1e21_V_per_m2": 2.5, "asymmetry": 0.05, "isotope": "2H", "quadrupole_coupling_size_MHz": 0.173, "highest_NQR_line_MHz": 0.132}, "H2": {"Vzz_1e21_V_per_m2": 2.72, "asymmetry": 0.14, "isotope": "2H", "quadrupole_coupling_size_MHz": 0.188, "highest_NQR_line_MHz": 0.147}, "H3": {"Vzz_1e21_V_per_m2": 2.5, "asymmetry": 0.2, "isotope": "2H", "quadrupole_coupling_size_MHz": 0.173, "highest_NQR_line_MHz": 0.138}, "H4": {"Vzz_1e21_V_per_m2": 2.33, "asymmetry": 0.07, "isotope": "2H", "quadrupole_coupling_size_MHz": 0.161, "highest_NQR_line_MHz": 0.123}, "O1": {"Vzz_1e21_V_per_m2": -14.3, "asymmetry": 0.33, "isotope": "17O", "quadrupole_coupling_size_MHz": 8.87, "highest_NQR_line_MHz": 2.61}, "O2": {"Vzz_1e21_V_per_m2": -16.8, "asymmetry": 0.13, "isotope": "17O", "quadrupole_coupling_size_MHz": 10.4, "highest_NQR_line_MHz": 3.11}, "O3": {"Vzz_1e21_V_per_m2": -14.9, "asymmetry": 0.31, "isotope": "17O", "quadrupole_coupling_size_MHz": 9.24, "highest_NQR_line_MHz": 2.72}, "N1": {"Vzz_1e21_V_per_m2": -4.84, "asymmetry": 0.58, "Vzz_axis": "along a", "isotope": "14N", "quadrupole_coupling_size_MHz": 2.39, "highest_NQR_line_MHz": 2.14}, "N2": {"Vzz_1e21_V_per_m2": -5.5, "asymmetry": 0.57, "Vzz_axis": "along a", "isotope": "14N", "quadrupole_coupling_size_MHz": 2.72, "highest_NQR_line_MHz": 2.43}}}, "ground_state": {"method": "r²SCAN+rVV10", "program": "dft", "energy_above_hull_meV_per_atom": 159, "magnetic_order": "none"}, "notes_on_the_results": {"notes": ["By Löwdin's projections, N1's p orbital along the axis of Vzz holds 1.50 electrons, and the two across it 1.26 each on average; N2's p orbital along the axis of Vzz holds 1.53 electrons, and the two across it 1.26 each on average. These counts move charge from anions to cations, so they compare only between sites with like neighbours, and to about 0.03 electron. In our tests such counts followed large changes of a gradient, but not always those of about 10%.", "Where the asymmetry is near 1, Vzz's sign and axis say little.", "The remaining notes are on the crystal's structure and ground state.", "Its volume ends 7% smaller than in the measured structure from which it began. The calculation leaves out thermal and zero-point expansion."]}, "run_times": {"this_property": ["r²SCAN+rVV10 single point with electric field gradients (28 atoms, 216 k-points): 11 s on 16 vCPUs (AMD EPYC).", "r²SCAN+rVV10 single point (28 atoms, 216 k-points): 19 s on 16 vCPUs (AMD EPYC).", "Together these used 8.0 vCPU-minutes."]}}